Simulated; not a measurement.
{"material": "amorphous Ga₆₆Zn₁₈In₈Sn₈ oxide", "nominal_atomic_percent": {"Ga": 26.94, "In": 3.27, "O": 59.18, "Sn": 3.27, "Zn": 7.35}, "how_its_cells_were_made": "The learned potential PET-MAD-S 1.6 cooled 6 melts of about 100 atoms (starting temperature 2900 to 3300 K) at 64 to 200 K/ps, with its pressure corrected to DFT's, to 45% of their starting temperature, and then to 300 K in a few ps. VASP, in r²SCAN+rVV10 without spin, then relaxed each glass's atoms and volume at 0 K. Springs kept the hot anions from pairing. So fast a quench leaves more disorder than a real glass has, and the composition may really crystallise or unmix.", "cell": "Number 4 of 6. One cell's values scatter about the glass's.", "atoms_in_the_cell": {"Ga": 27, "In": 3, "O": 60, "Sn": 4, "Zn": 7}, "structure": {"method": "A learned potential's quench, last relaxed in r²SCAN+rVV10 by our DFT code.", "cubic_cell_side_angstrom": 10.764, "positions_angstrom": {"Ga": [[7.03, 8.14, 1.2], [6.92, 3.5, 8.07], [4.5, 7.56, 4.52], [3.23, 1.15, 0.61], [3.36, 8.27, 7.95], [2.01, 6.47, 6.06], [5.29, 3.35, 1.58], [4.13, 1.02, 4.24], [5.49, 10.42, 1.54], [7.99, 6.28, 7.2], [9.79, 4.49, 9.61], [1.53, 2.34, 5.31], [9.5, 10.48, 6.13], [3.44, 0.8, 7.51], [10.36, 0.81, 3.42], [9.42, 0.21, 9.23], [9.53, 7.8, 9.67], [0.04, 1.52, 0.76], [3.87, 4.36, 4.32], [6.64, 0.95, 6.31], [10.04, 8.88, 1.91], [7.17, 5.49, 0.64], [5.59, 7.09, 9.09], [7.02, 6.21, 4.09], [1.49, 9.92, 9.6], [7.87, 2.53, 0.34], [6.14, 0.65, 9.33]], "In": [[1.88, 3.93, 1.25], [3.05, 8.41, 1.12], [7.48, 9.75, 4.04]], "O": [[0.01, 5.22, 2.3], [2.45, 9.96, 7.92], [7.18, 6.51, 2.21], [8.91, 0.55, 4.53], [2.28, 6.0, 0.76], [5.23, 5.8, 4.68], [3.26, 7.61, 3.13], [6.05, 1.0, 4.55], [7.54, 2.55, 6.57], [9.9, 2.39, 2.5], [5.15, 8.63, 1.06], [3.76, 2.98, 0.69], [0.95, 8.12, 1.87], [8.25, 4.78, 8.28], [8.4, 6.47, 5.41], [2.36, 8.18, 9.84], [2.53, 4.75, 3.11], [1.54, 7.05, 7.69], [10.69, 3.34, 5.21], [4.14, 0.47, 2.48], [6.22, 8.12, 4.28], [6.88, 7.0, 10.36], [3.52, 0.04, 5.68], [2.41, 4.32, 9.22], [0.95, 0.73, 4.62], [3.9, 6.47, 8.7], [2.47, 10.27, 0.39], [0.79, 6.6, 4.7], [10.46, 10.66, 1.85], [1.94, 1.95, 7.05], [5.09, 0.59, 0.03], [0.32, 3.39, 10.64], [10.53, 3.59, 8.13], [9.68, 0.88, 7.49], [7.18, 9.91, 1.99], [9.16, 8.56, 3.5], [8.89, 8.17, 0.62], [10.45, 9.38, 9.46], [5.16, 3.81, 7.92], [3.36, 7.87, 5.99], [6.79, 2.23, 1.76], [3.2, 2.58, 4.6], [8.53, 4.29, 0.26], [10.74, 9.18, 5.98], [6.91, 2.35, 9.52], [10.54, 6.21, 9.74], [6.19, 6.49, 7.41], [7.57, 10.05, 6.26], [3.04, 4.97, 5.92], [9.14, 1.33, 10.7], [8.56, 7.77, 8.1], [7.92, 4.32, 3.86], [1.68, 1.86, 1.54], [0.62, 0.89, 9.68], [7.62, 10.34, 9.17], [5.35, 0.82, 7.64], [5.22, 3.53, 3.36], [5.16, 8.82, 8.49], [5.66, 4.58, 0.28], [3.19, 1.69, 9.26]], "Sn": [[1.36, 2.62, 8.88], [1.54, 6.48, 2.82], [9.84, 4.07, 3.54], [1.88, 6.23, 9.52]], "Zn": [[6.92, 2.63, 3.75], [1.74, 9.96, 5.78], [4.25, 3.59, 9.58], [9.51, 2.74, 6.75], [9.95, 7.67, 5.02], [4.6, 5.39, 7.0], [7.02, 9.02, 7.84]]}}, "density": {"method": "The volume that VASP's r²SCAN+rVV10 gave after the learned potential's quench.", "known_error": "It was 4% from the measured density (root mean square) in 45 oxide glasses and dense films.", "g_per_cm3": 5.49}, "thermal_conductivity": {"method": "Calculated by the harmonic theory of Allen and Feldman, in r²SCAN+rVV10 without spin, by our plane-wave PAW DFT code. That relaxed the cell's atoms again at its volume, to 0.003 eV/Å, and found its force constants by perturbation theory, at 500 eV and Γ. They were interpolated to 4×4×4 wavevectors, with the long-ranged forces of the Born charges. A mode's diffusivity sums its couplings to the others by the heat flux, and we gave that sum's delta function a Gaussian's standard deviation of 1 meV, which is four spacings of the lower half of the modes. The modes have Bose–Einstein statistics, and the structure is frozen at every temperature. Anharmonicity, the long free paths of sound waves, any electrons' heat and a film's interfaces are left out.", "known_error": "It usually reads low, and it failed its check on films. For about 55 bulk oxide glasses at room temperature, it gave a median 0.8 of the measured value, and 0.65 to 1.1 for eight in ten. About a quarter of those were measured as diffusivities, which we multiplied by our own heat capacities. For 19 oxide and nitride films the median was 0.8 too, but that range was 0.5 to 1.6, and it predicted the changes between one laboratory's films no better than assuming none. In–Zn and In–Ga–Zn oxides read 0.45 to 0.75, and no oxide of Hf or Zr could be checked. Other temperatures are nearly unchecked, and the cold values can be much lower still, as Si₃N₄'s was at 100 K.", "at_300_k_w_per_m_k": 0.797, "along_x_y_and_z_at_300_k_w_per_m_k": [0.849, 0.77, 0.773], "by_temperature_w_per_m_k": {"100 K": 0.451, "150 K": 0.594, "200 K": 0.688, "250 K": 0.752, "300 K": 0.797, "400 K": 0.854, "500 K": 0.885, "600 K": 0.904}}, "dielectric_response": {"method": "Perturbation theory in r²SCAN+rVV10 by our DFT code, on a shifted 2×2×2 mesh, with the ions' part from the harmonic modes at Γ. One soft mode can dominate that part in a cell.", "known_error": "These weren't themselves checked against measurements. In 356 oxide cells both constants were a median 2% above those of a method in VASP, whose static constant erred by about 25% against measured oxides. That one was 1.6 to 1.8 times too high for five of nine films with much La or Zr, and only 0.4 to 0.6 of the four highest measured constants, those of Nb₂O₅, SrTa₂O₆, LaLuO₃ and a bismuth borate.", "electronic_dielectric_constant": 3.72, "static_dielectric_constant": 11.9, "mean_born_charges_e": {"Ga": 2.92, "In": 3.26, "O": -1.99, "Sn": 3.86, "Zn": 2.16}}, "notes_on_the_results": {"remarks": ["1 of the 6 melts showed Bragg peaks at first, and ended amorphous only when cooled again, faster."]}, "run_times": ["r²SCAN+rVV10 relaxation, perturbation theory with a field and Allen–Feldman sums in our DFT code (101 atoms): 588 s on 16 vCPUs (AMD EPYC)."]}